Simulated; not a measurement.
{"formula": "ZnIn2GaSn2", "space_group": "Ibam", "property": "relaxed structure and formation energy", "method": {"name": "r²SCAN", "program": "dft", "known_error": "On alloys and other crystals with few anions or none in our tests, it missed measured formation enthalpies by 0.05 eV per atom and volumes by 1.5% on average. Its competing phases and elements may have used any of our builds. Put on one zero, their energies agreed within 0.13 meV per atom in nine of ten, but about one magnetic run in fifty ended in another state."}, "notes": ["A learned potential took the relaxation's first steps, and DFT finished it. No distortion of lower symmetry was looked for, except any that an order of spins or orbitals brings, so the crystal may be unstable against one.", "The values with spin–orbit coupling rest on a further run, with no atom moved. All the others leave it out.", "The hull is built from a list of measured and predicted phases of these elements, in the same method. Most of those were relaxed by a learned potential and then loosely by DFT, which in a few left the potential's cell as it was.", "The states at the Fermi level are averaged over about 0.1 eV.", "Our list of phases has no other structure of this formula, so none was compared.", "r²SCAN puts grey tin, the reference for Sn, about 0.1 eV per atom too far below white tin, the metal (against the real difference in Mehl et al., arXiv:2010.07168). So a metal's formation energy can be about 0.1 eV too high for each Sn atom, as our fit to measured intermetallics also finds, with a wide scatter. That changes its energy above the hull only where elemental Sn is a competing phase."], "values": {"formation_energy_eV_per_atom": 0.12, "energy_above_hull_meV_per_atom": 126, "cohesive_energy_eV_per_atom": 2.48, "band_gap_eV": 0.0, "states_at_fermi_level_per_eV_per_atom": 0.44, "unenhanced_sommerfeld_coefficient_mJ_per_K2_per_mol_of_atoms": 1.04, "density_g_per_cm3": 6.78, "volume_Å3_per_atom": 24.59, "magnetic_order": "none", "formation_energy_with_spin_orbit_eV_per_atom": 0.122, "band_gap_with_spin_orbit_eV": 0.0, "states_at_fermi_level_with_spin_orbit_per_eV_per_atom": 0.44, "dimensions_of_bonding": 3, "is_polar": false, "nearest_neighbours_Å": {"Zn–Sn": 2.83, "Ga–Sn": 2.93, "In–Sn": 3.15}, "neighbours": {"Zn": "4 Sn at 2.83 Å, 2 Zn at 2.99 Å and 2 Ga at 3.09 Å", "In": "5 Sn (1 at 3.15, 2 at 3.16 and 2 at 3.25 Å), 2 Ga at 3.58 Å, 2 Zn at 3.66 Å and 4 In (2 at 3.69 and 2 at 3.77 Å)", "Ga": "4 Sn at 2.93 Å, 2 Ga at 2.99 Å and 2 Zn at 3.09 Å", "Sn": "2 Zn at 2.83 Å, 2 Ga at 2.93 Å and 5 In (1 at 3.15, 2 at 3.16 and 2 at 3.25 Å)"}, "lowest_mixture_of_other_formulas": [{"formula": "ZnIn2", "space_group": "Fm-3m", "share_of_atoms": 0.5, "formation_energy_eV_per_atom": -0.011, "structure_is_from": "Alexandria"}, {"formula": "Sn", "share_of_atoms": 0.333}, {"formula": "Ga", "share_of_atoms": 0.167}], "energy_above_that_mixture_meV_per_atom": 126}, "structure": {"cell": {"a": 6.188, "b": 15.958, "c": 5.976}, "sites": [["Zn", "4a", 0, 0, 0.25], ["In", "8j", 0.2347, 0.3176, 0], ["Ga", "4b", 0.5, 0, 0.25], ["Sn", "8j", 0.2353, 0.12, 0]], "relaxed_in": "r²SCAN", "before_relaxation": {"source": "a calculated one from the Alexandria database", "space_group": "Ibam", "cell": {"a": 6.182, "b": 15.953, "c": 6.147}, "sites": [["Zn", "4a", 0, 0, 0.25], ["In", "8j", 0.2271, 0.3212, 0], ["Ga", "4b", 0.5, 0, 0.25], ["Sn", "8j", 0.2297, 0.1221, 0]]}}, "notes_on_the_results": {"notes": ["The formation energy is relative to hcp Zn, tetragonal In, α-Ga and grey Sn.", "No moments survive from a start with parallel spins."]}, "run_times": {"relaxation_and_ground_state": ["The learned potential PET-MAD, first guess at the structure, which DFT may not use (12 atoms): 10 s on 4 vCPUs (Intel Xeon).", "r²SCAN single point, 3 runs (12 atoms): from 7 s (120 k-points, light settings) to 12 s (120 k-points, spin-polarised, light settings) on 4 vCPUs (AMD EPYC), summing to 28 s.", "r²SCAN single point (12 atoms, 320 k-points): 11 s on 16 vCPUs (AMD EPYC).", "r²SCAN relaxation, 2 runs (12 atoms): 17 s (144 k-points, 8 steps) and 51 s (320 k-points, 11 steps) on 16 vCPUs.", "r²SCAN single point with band energies (12 atoms, 147 k-points, bands at 169 k-points): 17 s on 16 vCPUs (AMD EPYC).", "r²SCAN single point with density of states (12 atoms, 64 k-points, 512-point k-mesh for the density of states): 11 s on 16 vCPUs (AMD EPYC).", "r²SCAN+SOC single point with density of states (12 atoms, 64 k-points, 512-point k-mesh for the density of states): 35 s on 16 vCPUs (AMD EPYC).", "Together these used 40 vCPU-minutes."]}}